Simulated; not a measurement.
{"formula": "Ni5Ir", "space_group": "P-62m", "property": "optical response and colour of a metal", "method": {"name": "r²SCAN", "program": "dft", "known_error": "In our tests on 21 metals, its reflectance near 633 nm missed the measured one by 4 percentage points in the median, but by 19 to 28 in copper, TiN and AuAl₂, and in an earlier test by 38 in VN."}, "notes": ["The spectrum is that of independent particles, without local fields or spin–orbit coupling. The free electrons' damping isn't calculated, but taken as 0.1 eV. The transitions between bands are smeared by 0.1 eV, and their lifetimes, which would smooth peaks and dips, are left out.", "A reflectance is a flat surface's at normal incidence, and the colour is that of its mirror reflection in daylight. They and ε are means over polarisations. The film is free-standing and has that mean ε, and the sunlight is AM1.5G. The sphere is far smaller than the wavelength, and a value for a range is a mean over photon energy.", "These are the figures of the magnetic order that is given, and can change much with that order. The plasma energy and colour can be far off if the moments are false.", "The lowest plasmon is taken as the first energy at which ε₁ rises through zero with an ε₂ under 2, or under 5 if that zero is sharp.", "The remaining notes are on the crystal's structure and ground state.", "The magnetic orders were compared without spin–orbit coupling, which is strong on Ir, and can change which is lowest.", "r²SCAN can give a metal moments that are too large, or that the real one lacks, and can choose the wrong order."], "structure": {"cell": {"a": 4.356, "c": 4.116}, "sites": [["Ni", "2c", "1/3", "2/3", 0], ["Ni", "3g", 0.3398, 0, 0.5], ["Ir", "1a", 0, 0, 0]], "relaxed_in": "r²SCAN", "starting_structure": "a calculated one from the Alexandria database"}, "values": {"unscreened_plasma_energy_of_free_electrons_eV": 4.67, "least_unscreened_plasma_energy_over_polarisations_eV": 4.33, "polarisation_of_plasmon_and_onset": "across c", "lowest_plasmon_eV": null, "interband_onset_eV": null, "reflectance_percent": {"450 nm": 68, "550 nm": 68, "633 nm": 69, "650 nm": 69}, "permittivity_at_633_nm": {"ε1": -13, "ε2": 31}, "interband_ε2": {"0.5 eV": 123, "0.75 eV": 78, "1 eV": 56, "1.25 eV": 46, "1.5 eV": 42, "2 eV": 30, "3 eV": 15, "5 eV": 5.1}, "plasmonic_quality_−ε1/ε2_at_633_nm": 0.42, "colour_CIELAB": {"L*": 86, "a*": 0, "b*": 1, "C*": 1}, "sunlight_absorbed_by_an_opaque_piece_percent": 29, "daylight_through_a_10_nm_film_percent": 15, "width_of_hyperbolic_range_eV": 0.0, "absorption_of_a_small_sphere_in_water_um2_per_um3": {"400 to 700 nm": 11, "700 to 1350 nm": 3.1}, "mean_interband_ε2_from_800_to_2500_nm": 63}, "ground_state": {"method": "r²SCAN", "program": "dft", "energy_above_hull_meV_per_atom": 27, "magnetic_order": "ferromagnetic"}, "notes_on_the_results": {"notes": ["The free electrons' plasma energy is 4.67 eV (4.8 across c and 4.3 along c). The plasmon is given for light polarised across c, where the crystal conducts best. That polarisation's ε₁ first rises through zero at 8.57 eV, but with an ε₂ of 2.6 that is too damped to count as a plasmon. With such a loss a zero counts only if its width is under a fifth of its energy, and this one's width is 8.31 eV. That polarisation has no plasmon up to 24 eV.", "For light polarised across c, the ε₂ of the transitions between bands is already over 1 at 0.3 eV, the lowest energy that is looked at, so no onset is given.", "At 633 nm, depending on the polarisation, it reflects 70% across c and 66% along c, a contrast of 5 points by the unrounded values.", "The absorption of a small sphere of it in water has no strong, clear peak between 0.5 and 5 eV, but rises to 103 μm² per μm³ by 5 eV. The sphere's plasmon needs ε₁ near −3.5 and a small ε₂.", "The remaining notes are on the crystal's structure and ground state.", "Another structure of this formula, one from Alexandria in space group C2/m, lies 13 meV per atom below the crystal."]}, "run_times": {"this_property": ["r²SCAN single point with independent-particle optics (6 atoms, 12×12×12 k-mesh, 53 empty bands, spin-polarised): 26 min on 4 vCPUs (AMD EPYC)."]}}